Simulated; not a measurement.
{"material": "NiGe on InAlAs₂(001)", "family": "semiconductors under one contact", "design": {"semiconductor": "InAlAs2", "face": "(001)", "contact": "NiGe"}, "name": "NiGe on InAlAs₂(001)", "semiconductor": "InAlAs2", "semiconductor_face": "(001)", "contact": "NiGe", "contact_structure": "MnP type", "contact_space_group": "Pnma", "spin": "none, so any magnetic order is left out", "terminating_element": null, "segregated_element": null, "method": "Periodic cells of alternating semiconductor and contact, each with two interfaces and its own orientation of the contact, which takes the strain. The learned potential PET-MAD chose each cell's endings and arrangement. Our DFT code then relaxed all but the semiconductor's middle in r²SCAN (PAW, 480 eV). A barrier joins r²SCAN's Fermi level to the bulk's HSE06 band edges through the electrostatic potential in that middle, with spin–orbit coupling in the valence edge. It and the interface energy are means of the cell's two interfaces. The interface energy is against the bulk semiconductor and the strained contact, whose strain energy is the learned potential's, at the chemical potentials given, which are in the middle of any range that is left free, and against the pure element for any added atoms. That with no reservoir has each cell at the potentials that favour it least, of those that the two crystals allow with the difference between the two mixed elements held as given. A relaxation has settled once its forces are under 0.12 eV/Å and the next step promises under 0.03 eV, or once they are under 0.35 eV/Å and two steps have gained under 0.03 eV.", "check_against_measurements": {"summary": "The calculated electron barriers were compared with 84 published values, for cleanly laid metals and a few silicides on 16 semiconductors, and their difference between two semiconductors under one contact was 0.42 eV off (root mean square), or 0.38 eV without two partly finished cases. Diamond, SiC, GaN and ZnO were then set aside, as their barriers had been 0.6 to 1.2 eV off in separate checks of changing the contact, and on the other eleven it was 0.30 eV off, against 0.58 eV for predicting none, with barriers that were 0.16 eV too low on average, and nearly 0.4 eV on ZnS, ZnTe and CdTe. The difference between two contacts on one III–V crystal was worse than predicting none, and so was that between two nitrides or other such compounds on Si or Ge. On Ge, counting a later comparison, six of the seven contacts that were calculated under 0.35 eV measure 0.49 to 0.60. The ordered alloys, InAs, GaSb, AlSb, AlP, BP, BAs, BeTe, CdSe, the polar faces of CdS, compound contacts on any of these but Si and Ge, hole barriers, interface energies and the effect of changing the face are unchecked.", "properties": {"electron barrier": {"bar": "missed, with an error in a change of 0.42 eV, against a bar of 0.40 and 1.50 for predicting no change, once two partly finished cases are counted", "least_change_taken_as_resolved": "0.45 eV"}}, "failed": {"a barrier's change between two contacts on one III–V crystal": "an error in a change of 0.22 eV, against a bar of 0.40 and 0.17 for predicting no change", "a barrier's change between two nitrides or other such compounds on Si or Ge": "an error in a change of 0.36 eV, against a bar of 0.40 and 0.26 for predicting no change"}}, "notes": ["arsenic's chemical potential is against its layers as r²SCAN relaxed them, which lie much further apart than in grey arsenic", "every interface is clean and at 0 K; the search lets the outer 3 to 4 Å of each crystal mix, which for a reactive metal can take up most or all of the contact, as that may be only 11 Å thick", "the search is short and can miss the lowest arrangement, and the barriers have no image lowering or band bending", "the k-mesh is shifted to leave out the zone's centre, so states at a band's very edge aren't sampled; a negative barrier means that the Fermi level lies in the band, and its size is rough", "VASP supplied the band edges' small steps from the k-mesh to the true extrema, and the spin–orbit shift", "the two mixed elements' chemical potentials differ as the energies of formation of InAs and AlAs do, or as nearly as the contact allows", "InAlAs₂ is an ordered crystal, which stands for the alloy with equal parts"], "caution": "Some of these results are doubtful; see the notes after them.", "electron_barrier_eV": 0.6, "hole_barrier_eV": 0.76, "hse06_band_gap_eV": 1.36, "interface_energy_J_per_m2": 1.14, "interface_energy_with_no_reservoir_J_per_m2": 1.45, "values_are": "means over the cells", "cells_without_a_result": 0, "barrier_standard_error_eV": 0.07, "barrier_standard_error_is": "from these cells' scatter", "chemical_potentials_against_the_elements_eV": {"In": -0.37, "Al": -0.85, "As": -0.37, "Ni": -0.26, "Ge": -0.26}, "cells": [{"contact_face": "(100)", "contact_strains_percent": [2.2, 1.3], "area_angstrom2": 103.6, "formula": "Al24As55Ge60In25Ni70", "electron_barrier_eV": 0.45, "hole_barrier_eV": 0.91, "interface_energy_J_per_m2": 1.15, "k_mesh": [4, 2, 1], "largest_force_eV_per_angstrom": 0.073, "relaxation_settled": true, "thickest_mixed_layer_angstrom": 0.0, "contact_atoms": 130, "contact_atoms_over_3.6_angstrom_from_the_semiconductors": 90, "structure_from_the_learned_potential": {"lattice_angstrom": [[4.156, 4.156, 0.0], [-12.467, 12.467, 0.0], [-5.497, 1.763, 41.959]], "species": ["Ni", "Ni", "Ni", "Ni", "Ni", "Ni", "Ni", "Ni", "Ni", "Ni", "Ge", "Ge", "Ge", "Ge", "Ge", "Ge", "Ge", "Ge", "Ge", "Ge", "Ni", "Ni", "Ni", "Ni", "Ni", "Ni", "Ni", "Ni", "Ni", "Ni", "As", "As", "As", "As", "As", "As", "As", "In", "In", "In", "In", "In", "In", "As", "As", "As", "As", "As", "As", "Al", "Al", "Al", "Al", "Al", "Al", "As", "As", "As", "As", "As", "As", "In", "In", "In", "In", "In", "In", "As", "As", "As", "As", "As", "As", "Al", "Al", "Al", "Al", "Al", "Al", "As", "As", "As", "As", "As", "As", "In", "In", "In", "In", "In", "In", "As", "As", "As", "As", "As", "As", "Al", "Al", "Al", "Al", "Al", "Al", "As", "As", "As", "As", "As", "As", "In", "In", "In", "In", "In", "In", "As", "As", "As", "As", "As", "As", "Al", "Al", "Al", "Al", "Al", "Al", "As", "As", "As", "In", "As", "As", "As", "Ni", "Ni", "Ni", "Ni", "Ni", "Ni", "Ni", "Ni", "Ni", "Ni", "Ge", "Ge", "Ge", "Ge", "Ge", "Ge", "Ge", "Ge", "Ge", "Ge", "Ni", "Ni", "Ni", "Ni", "Ni", "Ni", "Ni", "Ni", "Ni", "Ni", "Ge", "Ge", "Ge", "Ge", "Ge", "Ge", "Ge", "Ge", "Ge", "Ge", "Ni", "Ni", "Ni", "Ni", "Ni", "Ni", "Ni", "Ni", "Ni", "Ni", "Ge", "Ge", "Ge", "Ge", "Ge", "Ge", "Ge", "Ge", "Ge", "Ge", "Ni", "Ni", "Ni", "Ni", "Ni", "Ni", "Ni", "Ni", "Ni", "Ni", "Ge", "Ge", "Ge", "Ge", "Ge", "Ge", "Ge", "Ge", "Ge", "Ge", "Ni", "Ni", "Ni", "Ni", "Ni", "Ni", "Ni", "Ni", "Ni", "Ni", "Ge", "Ge", "Ge", "Ge", "Ge", "Ge", "Ge", "Ge", "Ge", "Ge"], "cartesian_positions_angstrom": [[-5.39, 8.953, -15.888], [-0.395, 3.973, -15.875], [-7.888, 11.57, -15.83], [-2.813, 6.395, -15.814], [-0.767, 0.978, -15.837], [-10.349, 13.81, -15.799], [-8.274, 8.502, -15.774], [-3.275, 3.562, -15.778], [-5.738, 5.961, -15.737], [-10.766, 11.085, -15.732], [1.736, 3.497, -14.956], [-3.27, 8.53, -14.854], [-5.776, 11.079, -14.772], [-0.662, 6.033, -14.724], [-8.26, 13.732, -14.687], [-8.968, 10.278, -14.252], [-1.546, 2.694, -14.288], [-6.57, 7.672, -14.274], [-4.017, 5.394, -14.07], [-11.55, 12.725, -14.033], [2.862, 4.706, -13.407], [-4.999, 9.304, -13.393], [-7.509, 11.992, -13.307], [0.145, 4.193, -13.323], [-4.517, 12.335, -13.241], [-2.318, 6.946, -13.253], [0.545, 7.358, -13.254], [-2.147, 9.675, -13.187], [-10.068, 14.52, -13.135], [-6.847, 14.716, -13.106], [-9.592, 12.352, -12.157], [-1.801, 4.101, -11.952], [-6.762, 8.657, -11.866], [-3.663, 8.326, -11.853], [-0.935, 8.195, -11.731], [-6.116, 12.709, -11.661], [1.685, 3.986, -11.64], [-6.252, 6.416, -10.436], [-2.018, 2.079, -10.233], [-10.345, 14.254, -10.234], [-10.4, 10.687, -10.117], [-2.108, 6.149, -10.228], [-6.303, 10.594, -10.07], [-4.102, 10.412, -8.653], [-4.228, 6.241, -8.678], [0.038, 1.992, -8.613], [0.024, 6.21, -8.634], [-8.333, 14.573, -8.583], [-8.357, 10.449, -8.493], [-4.137, 12.455, -7.245], [-8.294, 12.512, -7.187], [-0.017, 8.306, -7.296], [-4.14, 8.318, -7.305], [-0.036, -0.002, -7.205], [0.014, 4.132, -7.292], [-6.207, 12.47, -5.889], [-10.401, 12.474, -5.892], [-2.081, 8.309, -5.926], [-6.207, 8.316, -5.923], [2.051, 4.15, -5.89], [-2.079, 4.151, -5.946], [-6.233, 10.389, -4.298], [-6.233, 14.545, -4.298], [-2.078, 6.233, -4.298], [-6.233, 6.233, -4.298], [2.078, 2.078, -4.298], [2.078, 6.233, -4.298], [-4.156, 10.389, -2.695], [-8.311, 10.389, -2.695], [0.0, 6.233, -2.695], [-4.156, 6.233, -2.695], [-8.311, 14.545, -2.695], [0.0, 2.078, -2.695], [-4.156, 12.467, -1.348], [-8.311, 12.467, -1.348], [0.0, 8.311, -1.348], [-4.156, 8.311, -1.348], [0.0, 0.0, -1.348], [0.0, 4.156, -1.348], [-6.233, 12.467, 0.0], [-10.389, 12.467, 0.0], [-2.078, 8.311, 0.0], [-6.233, 8.311, 0.0], [2.078, 4.156, 0.0], [-2.078, 4.156, 0.0], [-6.233, 10.389, 1.603], [-6.233, 14.545, 1.603], [-2.078, 6.233, 1.603], [-6.233, 6.233, 1.603], [2.078, 2.078, 1.603], [2.078, 6.233, 1.603], [-4.156, 10.389, 3.206], [-8.311, 10.389, 3.206], [0.0, 6.233, 3.206], [-4.156, 6.233, 3.206], [-8.311, 14.545, 3.206], [0.0, 2.078, 3.206], [-4.156, 12.467, 4.554], [-8.311, 12.467, 4.554], [0.0, 8.311, 4.554], [-4.156, 8.311, 4.554], [0.0, 0.0, 4.554], [0.0, 4.156, 4.554], [-6.266, 12.485, 5.96], [-10.385, 12.445, 5.951], [-2.062, 8.267, 5.886], [-6.249, 8.313, 5.896], [2.089, 4.108, 5.915], [-2.071, 4.217, 5.859], [-2.074, 2.121, 7.362], [-6.164, 6.204, 7.432], [-6.283, 10.37, 7.525], [-2.013, 6.229, 7.542], [-10.395, 14.509, 7.578], [-6.335, 14.552, 7.612], [-4.122, 10.211, 8.966], [-0.093, 2.276, 9.056], [-4.118, 6.184, 9.07], [0.136, 6.287, 9.084], [-8.391, 10.136, 9.209], [-8.367, 14.672, 9.264], [3.855, 4.406, 10.35], [-4.073, 8.256, 10.405], [-4.079, 12.143, 10.42], [0.078, 4.273, 10.472], [-4.128, 4.145, 10.475], [-8.76, 10.692, 11.538], [-2.014, 4.84, 11.616], [-6.128, 7.756, 11.664], [-10.788, 12.716, 11.738], [-7.922, 13.63, 11.751], [-2.036, 8.333, 11.816], [2.009, 3.841, 12.021], [-5.516, 11.164, 12.208], [-8.013, 8.697, 13.062], [-0.379, 1.027, 13.051], [-0.17, 4.174, 13.116], [-5.571, 6.09, 13.164], [-10.409, 10.974, 13.213], [-10.107, 14.291, 13.231], [-5.157, 9.098, 13.254], [-2.325, 6.444, 13.258], [-7.512, 11.511, 13.298], [-2.902, 3.72, 13.345], [1.597, 5.685, 14.01], [-3.514, 10.621, 14.135], [-8.372, 15.609, 14.197], [-5.898, 13.079, 14.233], [-0.891, 8.171, 14.232], [-4.206, 7.302, 14.622], [0.601, 2.388, 14.671], [-9.259, 12.39, 14.702], [-6.815, 9.776, 14.807], [-1.674, 4.85, 14.892], [3.242, 4.901, 15.681], [-1.721, 9.88, 15.717], [-4.184, 12.305, 15.742], [-6.672, 14.886, 15.732], [0.48, 4.486, 15.752], [0.844, 7.373, 15.772], [-9.694, 14.481, 15.774], [-4.635, 9.411, 15.793], [-2.164, 6.99, 15.81], [-7.131, 11.923, 15.837], [-6.218, 7.827, 16.789], [-8.73, 10.316, 16.806], [-11.237, 12.845, 16.756], [-1.198, 2.849, 16.802], [-3.76, 5.362, 16.8], [-2.915, 8.685, 17.346], [-5.403, 11.148, 17.353], [-7.923, 13.677, 17.306], [2.104, 3.712, 17.355], [-0.397, 6.176, 17.334], [-5.464, 6.127, 18.33], [-7.95, 8.61, 18.332], [-10.456, 11.126, 18.313], [-0.44, 1.137, 18.332], [-2.948, 3.639, 18.319], [-5.042, 9.03, 18.401], [-7.536, 11.55, 18.394], [-10.032, 14.029, 18.378], [-0.028, 4.06, 18.396], [-2.526, 6.55, 18.389], [-3.435, 10.644, 19.391], [-5.931, 13.15, 19.378], [-8.416, 15.625, 19.381], [1.576, 5.661, 19.38], [-0.927, 8.153, 19.376], [-4.254, 7.319, 19.933], [-6.762, 9.823, 19.933], [-9.258, 12.313, 19.932], [0.741, 2.336, 19.944], [-1.755, 4.83, 19.928], [-1.708, 9.868, 20.917], [-4.213, 12.371, 20.92], [-6.707, 14.857, 20.933], [3.29, 4.881, 20.926], [0.791, 7.376, 20.908], [-4.631, 9.448, 20.991], [-7.128, 11.954, 20.99], [-9.6, 14.437, 21.001], [0.375, 4.467, 20.985], [-2.124, 6.956, 20.984], [-6.237, 7.839, 21.974], [-8.731, 10.342, 21.981], [-11.211, 12.833, 21.999], [-1.235, 2.857, 21.96], [-3.734, 5.347, 21.964], [-2.904, 8.668, 22.524], [-5.406, 11.177, 22.528], [-7.899, 13.654, 22.556], [2.094, 3.698, 22.535], [-0.408, 6.177, 22.519], [-5.449, 6.114, 23.509], [-7.946, 8.633, 23.521], [-10.452, 11.095, 23.528], [-0.459, 1.171, 23.536], [-2.958, 3.63, 23.5], [-5.035, 9.048, 23.569], [-7.527, 11.512, 23.604], [-10.031, 14.054, 23.607], [-0.038, 4.04, 23.573], [-2.54, 6.534, 23.575], [-3.432, 10.65, 24.546], [-5.912, 13.11, 24.6], [-8.439, 15.683, 24.6], [1.539, 5.655, 24.543], [-0.917, 8.136, 24.564], [-4.257, 7.353, 25.1], [-6.73, 9.785, 25.143], [-9.238, 12.309, 25.11], [0.728, 2.384, 25.164], [-1.749, 4.786, 25.102]]}, "structure_relaxed_in_r2scan": {"lattice_angstrom": [[4.156, 4.156, 0.0], [-12.467, 12.467, 0.0], [-5.581, 1.795, 41.886]], "species": ["Ni", "Ni", "Ni", "Ni", "Ni", "Ni", "Ni", "Ni", "Ni", "Ni", "Ge", "Ge", "Ge", "Ge", "Ge", "Ge", "Ge", "Ge", "Ge", "Ge", "Ni", "Ni", "Ni", "Ni", "Ni", "Ni", "Ni", "Ni", "Ni", "Ni", "As", "As", "As", "As", "As", "As", "As", "In", "In", "In", "In", "In", "In", "As", "As", "As", "As", "As", "As", "Al", "Al", "Al", "Al", "Al", "Al", "As", "As", "As", "As", "As", "As", "In", "In", "In", "In", "In", "In", "As", "As", "As", "As", "As", "As", "Al", "Al", "Al", "Al", "Al", "Al", "As", "As", "As", "As", "As", "As", "In", "In", "In", "In", "In", "In", "As", "As", "As", "As", "As", "As", "Al", "Al", "Al", "Al", "Al", "Al", "As", "As", "As", "As", "As", "As", "In", "In", "In", "In", "In", "In", "As", "As", "As", "As", "As", "As", "Al", "Al", "Al", "Al", "Al", "Al", "As", "As", "As", "In", "As", "As", "As", "Ni", "Ni", "Ni", "Ni", "Ni", "Ni", "Ni", "Ni", "Ni", "Ni", "Ge", "Ge", "Ge", "Ge", "Ge", "Ge", "Ge", "Ge", "Ge", "Ge", "Ni", "Ni", "Ni", "Ni", "Ni", "Ni", "Ni", "Ni", "Ni", "Ni", "Ge", "Ge", "Ge", "Ge", "Ge", "Ge", "Ge", "Ge", "Ge", "Ge", "Ni", "Ni", "Ni", "Ni", "Ni", "Ni", "Ni", "Ni", "Ni", "Ni", "Ge", "Ge", "Ge", "Ge", "Ge", "Ge", "Ge", "Ge", "Ge", "Ge", "Ni", "Ni", "Ni", "Ni", "Ni", "Ni", "Ni", "Ni", "Ni", "Ni", "Ge", "Ge", "Ge", "Ge", "Ge", "Ge", "Ge", "Ge", "Ge", "Ge", "Ni", "Ni", "Ni", "Ni", "Ni", "Ni", "Ni", "Ni", "Ni", "Ni", "Ge", "Ge", "Ge", "Ge", "Ge", "Ge", "Ge", "Ge", "Ge", "Ge"], "cartesian_positions_angstrom": [[-5.302, 8.921, -15.853], [-0.336, 3.946, -15.851], [-7.821, 11.546, -15.771], [-2.752, 6.353, -15.77], [-0.677, 0.945, -15.805], [-10.294, 13.81, -15.782], [-8.204, 8.456, -15.733], [-3.2, 3.536, -15.76], [-5.651, 5.92, -15.703], [-10.694, 11.082, -15.694], [1.786, 3.499, -14.939], [-3.179, 8.486, -14.81], [-5.722, 11.037, -14.691], [-0.604, 6.024, -14.721], [-8.191, 13.719, -14.68], [-8.924, 10.227, -14.218], [-1.466, 2.661, -14.283], [-6.487, 7.62, -14.254], [-3.927, 5.337, -14.027], [-11.484, 12.723, -14.0], [2.929, 4.676, -13.381], [-4.934, 9.222, -13.378], [-7.521, 11.98, -13.261], [0.187, 4.199, -13.294], [-4.416, 12.325, -13.197], [-2.241, 6.897, -13.178], [0.649, 7.297, -13.243], [-2.024, 9.618, -13.154], [-9.989, 14.496, -13.128], [-6.804, 14.716, -13.08], [-9.574, 12.347, -12.101], [-1.731, 4.096, -11.93], [-6.666, 8.602, -11.834], [-3.591, 8.33, -11.784], [-0.785, 8.192, -11.708], [-6.062, 12.656, -11.662], [1.738, 3.994, -11.626], [-6.29, 6.333, -10.437], [-2.034, 2.087, -10.209], [-10.339, 14.26, -10.243], [-10.421, 10.635, -10.142], [-2.137, 6.175, -10.273], [-6.31, 10.552, -10.06], [-4.119, 10.41, -8.624], [-4.24, 6.228, -8.673], [0.044, 1.99, -8.612], [-0.012, 6.217, -8.638], [-8.339, 14.562, -8.571], [-8.379, 10.442, -8.494], [-4.157, 12.459, -7.236], [-8.308, 12.498, -7.186], [-0.023, 8.309, -7.286], [-4.159, 8.301, -7.295], [-0.04, -0.008, -7.206], [0.012, 4.134, -7.296], [-6.223, 12.47, -5.881], [-10.409, 12.473, -5.885], [-2.092, 8.308, -5.918], [-6.223, 8.317, -5.91], [2.047, 4.152, -5.887], [-2.079, 4.147, -5.938], [-6.233, 10.389, -4.298], [-6.233, 14.545, -4.298], [-2.078, 6.233, -4.298], [-6.233, 6.233, -4.298], [2.078, 2.078, -4.298], [2.078, 6.233, -4.298], [-4.156, 10.389, -2.695], [-8.311, 10.389, -2.695], [0.0, 6.233, -2.695], [-4.156, 6.233, -2.695], [-8.311, 14.545, -2.695], [0.0, 2.078, -2.695], [-4.156, 12.467, -1.348], [-8.311, 12.467, -1.348], [0.0, 8.311, -1.348], [-4.156, 8.311, -1.348], [0.0, 0.0, -1.348], [0.0, 4.156, -1.348], [-6.233, 12.467, 0.0], [-10.389, 12.467, 0.0], [-2.078, 8.311, 0.0], [-6.233, 8.311, 0.0], [2.078, 4.156, 0.0], [-2.078, 4.156, 0.0], [-6.233, 10.389, 1.603], [-6.233, 14.545, 1.603], [-2.078, 6.233, 1.603], [-6.233, 6.233, 1.603], [2.078, 2.078, 1.603], [2.078, 6.233, 1.603], [-4.156, 10.389, 3.206], [-8.311, 10.389, 3.206], [0.0, 6.233, 3.206], [-4.156, 6.233, 3.206], [-8.311, 14.545, 3.206], [0.0, 2.078, 3.206], [-4.156, 12.467, 4.554], [-8.311, 12.467, 4.554], [0.0, 8.311, 4.554], [-4.156, 8.311, 4.554], [0.0, 0.0, 4.554], [0.0, 4.156, 4.554], [-6.263, 12.485, 5.95], [-10.383, 12.455, 5.945], [-2.061, 8.277, 5.881], [-6.243, 8.315, 5.892], [2.091, 4.111, 5.906], [-2.07, 4.224, 5.851], [-2.059, 2.124, 7.356], [-6.157, 6.209, 7.442], [-6.275, 10.37, 7.526], [-2.009, 6.236, 7.538], [-10.373, 14.518, 7.585], [-6.323, 14.556, 7.607], [-4.116, 10.196, 8.967], [-0.079, 2.286, 9.041], [-4.106, 6.174, 9.079], [0.146, 6.287, 9.061], [-8.379, 10.129, 9.177], [-8.354, 14.689, 9.266], [3.883, 4.426, 10.35], [-4.06, 8.243, 10.426], [-4.089, 12.147, 10.398], [0.078, 4.281, 10.457], [-4.082, 4.126, 10.487], [-8.744, 10.646, 11.534], [-1.984, 4.865, 11.612], [-6.143, 7.758, 11.656], [-10.743, 12.741, 11.719], [-7.954, 13.65, 11.783], [-2.001, 8.322, 11.794], [2.013, 3.903, 12.015], [-5.541, 11.166, 12.177], [-8.027, 8.682, 13.005], [-0.355, 1.014, 13.019], [-0.136, 4.142, 13.091], [-5.602, 6.092, 13.136], [-10.426, 10.976, 13.174], [-10.168, 14.349, 13.202], [-5.135, 9.088, 13.217], [-2.382, 6.476, 13.236], [-7.537, 11.518, 13.288], [-2.894, 3.736, 13.313], [1.588, 5.703, 13.976], [-3.511, 10.65, 14.121], [-8.38, 15.602, 14.162], [-5.918, 13.069, 14.164], [-0.889, 8.18, 14.193], [-4.23, 7.294, 14.636], [0.589, 2.388, 14.697], [-9.28, 12.383, 14.678], [-6.829, 9.778, 14.768], [-1.691, 4.879, 14.856], [3.23, 4.893, 15.655], [-1.736, 9.881, 15.697], [-4.229, 12.331, 15.72], [-6.684, 14.867, 15.703], [0.452, 4.517, 15.732], [0.821, 7.387, 15.736], [-9.681, 14.468, 15.747], [-4.648, 9.42, 15.745], [-2.144, 7.008, 15.786], [-7.15, 11.943, 15.8], [-6.246, 7.836, 16.731], [-8.75, 10.329, 16.776], [-11.256, 12.834, 16.712], [-1.219, 2.85, 16.751], [-3.769, 5.366, 16.754], [-2.937, 8.692, 17.328], [-5.431, 11.154, 17.332], [-7.924, 13.682, 17.309], [2.092, 3.702, 17.326], [-0.404, 6.192, 17.326], [-5.48, 6.146, 18.292], [-7.958, 8.621, 18.303], [-10.464, 11.148, 18.293], [-0.454, 1.148, 18.299], [-2.947, 3.644, 18.289], [-5.072, 9.031, 18.35], [-7.556, 11.551, 18.348], [-10.054, 14.021, 18.324], [-0.037, 4.055, 18.34], [-2.539, 6.552, 18.335], [-3.45, 10.648, 19.346], [-5.937, 13.172, 19.342], [-8.426, 15.634, 19.344], [1.575, 5.671, 19.342], [-0.928, 8.172, 19.328], [-4.263, 7.326, 19.904], [-6.772, 9.833, 19.916], [-9.275, 12.325, 19.924], [0.732, 2.336, 19.924], [-1.759, 4.839, 19.903], [-1.728, 9.862, 20.896], [-4.239, 12.368, 20.89], [-6.739, 14.853, 20.936], [3.268, 4.876, 20.911], [0.767, 7.376, 20.886], [-4.636, 9.455, 20.949], [-7.136, 11.972, 20.945], [-9.605, 14.456, 20.968], [0.372, 4.477, 20.932], [-2.123, 6.97, 20.928], [-6.261, 7.841, 21.922], [-8.75, 10.342, 21.929], [-11.226, 12.841, 21.964], [-1.253, 2.858, 21.923], [-3.752, 5.355, 21.912], [-2.927, 8.666, 22.492], [-5.428, 11.177, 22.494], [-7.928, 13.646, 22.539], [2.079, 3.702, 22.519], [-0.425, 6.169, 22.486], [-5.464, 6.134, 23.489], [-7.959, 8.638, 23.491], [-10.462, 11.095, 23.523], [-0.457, 1.178, 23.534], [-2.979, 3.643, 23.476], [-5.063, 9.045, 23.528], [-7.55, 11.507, 23.563], [-10.054, 14.056, 23.594], [-0.048, 4.039, 23.542], [-2.56, 6.535, 23.532], [-3.451, 10.659, 24.487], [-5.925, 13.112, 24.551], [-8.443, 15.681, 24.567], [1.536, 5.673, 24.492], [-0.944, 8.152, 24.495], [-4.254, 7.361, 25.074], [-6.748, 9.781, 25.118], [-9.239, 12.304, 25.098], [0.722, 2.401, 25.154], [-1.76, 4.799, 25.06]]}}, {"contact_face": "(100)", "contact_strains_percent": [4.8, -1.2], "area_angstrom2": 103.6, "formula": "Al24As55Ge50In24Ni60", "electron_barrier_eV": 0.53, "hole_barrier_eV": 0.83, "interface_energy_J_per_m2": 1.16, "k_mesh": [4, 2, 1], "largest_force_eV_per_angstrom": 0.06, "relaxation_settled": true, "thickest_mixed_layer_angstrom": 0.0, "contact_atoms": 110, "contact_atoms_over_3.6_angstrom_from_the_semiconductors": 73, "structure_from_the_learned_potential": {"lattice_angstrom": [[4.156, 8.311, 0.0], [-8.311, 8.311, 0.0], [0.399, 4.637, 39.389]], "species": ["Ni", "Ni", "Ni", "Ni", "Ni", "Ni", "Ni", "Ni", "Ni", "Ni", "Ge", "Ge", "Ge", "Ge", "Ge", "Ge", "Ge", "Ge", "Ge", "Ge", "Ni", "Ni", "Ni", "Ni", "Ni", "Ni", "Ni", "Ni", "Ni", "Ni", "As", "As", "As", "As", "As", "As", "As", "In", "In", "In", "In", "In", "In", "As", "As", "As", "As", "As", "As", "Al", "Al", "Al", "Al", "Al", "Al", "As", "As", "As", "As", "As", "As", "In", "In", "In", "In", "In", "In", "As", "As", "As", "As", "As", "As", "Al", "Al", "Al", "Al", "Al", "Al", "As", "As", "As", "As", "As", "As", "In", "In", "In", "In", "In", "In", "As", "As", "As", "As", "As", "As", "Al", "Al", "Al", "Al", "Al", "Al", "As", "As", "As", "As", "As", "As", "In", "In", "In", "In", "In", "In", "As", "As", "As", "As", "As", "As", "Al", "Al", "Al", "Al", "Al", "Al", "As", "As", "As", "As", "As", "As", "Ni", "Ni", "Ni", "Ni", "Ni", "Ni", "Ni", "Ni", "Ni", "Ni", "Ge", "Ge", "Ge", "Ge", "Ge", "Ge", "Ge", "Ge", "Ge", "Ge", "Ni", "Ni", "Ni", "Ni", "Ni", "Ni", "Ni", "Ni", "Ni", "Ni", "Ge", "Ge", "Ge", "Ge", "Ge", "Ge", "Ge", "Ge", "Ge", "Ge", "Ni", "Ni", "Ni", "Ni", "Ni", "Ni", "Ni", "Ni", "Ni", "Ni", "Ge", "Ge", "Ge", "Ge", "Ge", "Ge", "Ge", "Ge", "Ge", "Ge", "Ni", "Ni", "Ni", "Ni", "Ni", "Ni", "Ni", "Ni", "Ni", "Ni", "Ge", "Ge", "Ge", "Ge", "Ge", "Ge", "Ge", "Ge", "Ge", "Ge"], "cartesian_positions_angstrom": [[-3.833, 8.615, -15.922], [-3.053, 5.355, -15.934], [-4.678, 12.087, -15.896], [1.938, 10.323, -15.929], [-0.846, 11.297, -15.876], [-6.644, 9.618, -15.86], [0.854, 4.674, -15.859], [2.763, 7.054, -15.842], [0.068, 8.006, -15.828], [-5.804, 6.312, -15.785], [-1.337, 3.992, -14.958], [-2.085, 7.276, -14.882], [-3.09, 10.633, -14.865], [-0.531, 0.785, -14.81], [-3.86, 14.055, -14.748], [-6.314, 11.516, -14.342], [0.366, 9.97, -14.25], [-5.442, 8.225, -14.229], [1.145, 6.493, -14.208], [-4.687, 4.8, -14.215], [-3.225, 8.692, -13.427], [-2.507, 5.366, -13.434], [-4.184, 12.135, -13.334], [-7.125, 9.59, -13.33], [-1.467, 11.104, -13.343], [0.257, 4.442, -13.302], [-0.469, 8.004, -13.307], [3.38, 7.32, -13.276], [-1.643, 2.283, -13.283], [-2.2, 14.615, -13.165], [-4.05, 6.783, -12.327], [1.61, 8.41, -12.132], [-6.069, 12.624, -11.942], [-2.501, 12.487, -11.828], [-7.461, 7.998, -11.754], [-1.439, 4.221, -11.744], [-1.88, 8.515, -11.598], [-6.407, 10.39, -10.527], [2.203, 6.434, -10.292], [2.067, 10.365, -10.285], [-6.141, 6.244, -10.176], [-1.966, 6.298, -10.085], [-2.132, 10.575, -10.007], [-4.363, 10.356, -8.696], [0.004, 2.057, -8.671], [0.043, 10.453, -8.587], [0.153, 6.26, -8.577], [-4.121, 14.525, -8.578], [-4.098, 6.215, -8.54], [0.006, 12.475, -7.178], [-4.166, 8.34, -7.258], [-4.229, 12.423, -7.284], [0.024, 0.001, -7.271], [0.018, 4.144, -7.294], [0.032, 8.334, -7.245], [-2.124, 12.452, -5.926], [-6.229, 8.311, -5.903], [-6.259, 12.456, -5.898], [2.107, 8.323, -5.906], [-2.045, 4.161, -5.905], [-2.07, 8.323, -5.926], [-2.078, 10.389, -4.298], [-6.233, 6.233, -4.298], [-6.233, 10.389, -4.298], [2.078, 6.233, -4.298], [2.078, 10.389, -4.298], [-2.078, 6.233, -4.298], [0.0, 10.389, -2.695], [-4.156, 6.233, -2.695], [-4.156, 10.389, -2.695], [-4.156, 14.545, -2.695], [0.0, 2.078, -2.695], [0.0, 6.233, -2.695], [0.0, 12.467, -1.348], [-4.156, 8.311, -1.348], [-4.156, 12.467, -1.348], [0.0, 0.0, -1.348], [0.0, 4.156, -1.348], [0.0, 8.311, -1.348], [-2.078, 12.467, 0.0], [-6.233, 8.311, 0.0], [-6.233, 12.467, 0.0], [2.078, 8.311, 0.0], [-2.078, 4.156, 0.0], [-2.078, 8.311, 0.0], [-2.078, 10.389, 1.603], [-6.233, 6.233, 1.603], [-6.233, 10.389, 1.603], [2.078, 6.233, 1.603], [2.078, 10.389, 1.603], [-2.078, 6.233, 1.603], [0.0, 10.389, 3.206], [-4.156, 6.233, 3.206], [-4.156, 10.389, 3.206], [-4.156, 14.545, 3.206], [0.0, 2.078, 3.206], [0.0, 6.233, 3.206], [0.0, 12.467, 4.554], [-4.156, 8.311, 4.554], [-4.156, 12.467, 4.554], [0.0, 0.0, 4.554], [0.0, 4.156, 4.554], [0.0, 8.311, 4.554], [-2.081, 12.405, 5.892], [-6.236, 8.359, 5.89], [-6.234, 12.496, 5.92], [2.084, 8.289, 5.91], [-2.081, 4.157, 5.912], [-2.076, 8.286, 5.925], [-2.108, 14.538, 7.374], [-2.061, 2.064, 7.482], [-6.243, 10.426, 7.522], [-2.084, 10.35, 7.545], [-2.072, 6.214, 7.549], [2.092, 6.246, 7.565], [-4.264, 6.192, 9.04], [-4.055, 14.578, 9.102], [0.046, 10.339, 9.123], [-4.176, 10.393, 9.134], [-0.017, 2.085, 9.143], [0.008, 6.18, 9.154], [-4.366, 8.242, 10.378], [0.009, 12.447, 10.405], [-4.088, 12.523, 10.458], [0.012, 0.019, 10.474], [-0.082, 8.27, 10.49], [0.057, 4.092, 10.579], [-2.113, 4.757, 11.629], [-2.306, 8.311, 11.699], [2.05, 7.837, 11.707], [-1.983, 11.937, 11.752], [-6.096, 12.559, 11.823], [-6.273, 8.878, 11.954], [-4.455, 7.805, 13.027], [3.989, 8.345, 13.055], [-3.51, 13.137, 13.102], [-1.818, 6.543, 13.123], [-2.519, 10.099, 13.167], [-5.486, 10.774, 13.175], [-1.034, 3.491, 13.189], [-3.757, 4.231, 13.216], [2.208, 6.078, 13.252], [1.311, 9.302, 13.324], [-6.742, 6.918, 13.876], [0.63, 2.07, 14.055], [0.027, 5.418, 14.063], [-0.847, 8.635, 14.08], [-1.762, 12.007, 14.285], [-3.53, 6.199, 14.599], [-5.158, 12.72, 14.673], [-4.219, 9.492, 14.692], [-2.615, 2.864, 14.725], [2.436, 7.867, 14.785], [-7.833, 8.446, 15.623], [-1.256, 6.813, 15.653], [-5.208, 7.496, 15.657], [-0.403, 3.536, 15.689], [-2.94, 13.501, 15.689], [-2.07, 10.048, 15.705], [-5.994, 10.758, 15.735], [-0.108, 12.56, 15.775], [1.56, 5.84, 15.777], [0.726, 9.193, 15.806], [-4.57, 14.812, 16.782], [-1.212, 1.505, 16.756], [-2.093, 4.845, 16.742], [-2.974, 8.098, 16.725], [-3.762, 11.457, 16.742], [1.242, 3.981, 17.28], [0.379, 7.304, 17.276], [-0.44, 10.635, 17.295], [-5.452, 5.674, 17.284], [-6.27, 8.943, 17.286], [-3.459, 13.306, 18.295], [4.02, 8.344, 18.306], [-0.951, 3.376, 18.284], [-1.799, 6.689, 18.282], [-2.629, 9.986, 18.28], [2.083, 5.984, 18.347], [1.267, 9.29, 18.346], [-3.75, 4.324, 18.33], [-4.584, 7.633, 18.342], [-5.404, 10.947, 18.332], [-6.775, 6.996, 19.364], [0.719, 2.02, 19.348], [-0.102, 5.353, 19.344], [-0.929, 8.671, 19.341], [-1.772, 11.981, 19.342], [-5.098, 12.808, 19.883], [2.39, 7.827, 19.904], [-2.594, 2.861, 19.865], [-3.439, 6.182, 19.88], [-4.273, 9.499, 19.88], [-2.912, 13.436, 20.893], [-7.899, 8.475, 20.91], [-0.398, 3.494, 20.896], [-1.253, 6.809, 20.876], [-2.082, 10.126, 20.882], [1.54, 5.818, 20.948], [0.711, 9.182, 20.932], [-0.129, 12.505, 20.928], [-5.132, 7.519, 20.943], [-5.966, 10.832, 20.947], [-4.574, 14.788, 21.977], [-1.269, 1.529, 21.949], [-2.096, 4.805, 21.928], [-2.951, 8.134, 21.935], [-3.8, 11.437, 21.94], [1.214, 3.956, 22.524], [0.408, 7.306, 22.445], [-0.419, 10.654, 22.449], [-5.418, 5.635, 22.479], [-6.263, 8.99, 22.508]]}, "structure_relaxed_in_r2scan": {"lattice_angstrom": [[4.156, 8.311, 0.0], [-8.311, 8.311, 0.0], [0.374, 4.639, 39.422]], "species": ["Ni", "Ni", "Ni", "Ni", "Ni", "Ni", "Ni", "Ni", "Ni", "Ni", "Ge", "Ge", "Ge", "Ge", "Ge", "Ge", "Ge", "Ge", "Ge", "Ge", "Ni", "Ni", "Ni", "Ni", "Ni", "Ni", "Ni", "Ni", "Ni", "Ni", "As", "As", "As", "As", "As", "As", "As", "In", "In", "In", "In", "In", "In", "As", "As", "As", "As", "As", "As", "Al", "Al", "Al", "Al", "Al", "Al", "As", "As", "As", "As", "As", "As", "In", "In", "In", "In", "In", "In", "As", "As", "As", "As", "As", "As", "Al", "Al", "Al", "Al", "Al", "Al", "As", "As", "As", "As", "As", "As", "In", "In", "In", "In", "In", "In", "As", "As", "As", "As", "As", "As", "Al", "Al", "Al", "Al", "Al", "Al", "As", "As", "As", "As", "As", "As", "In", "In", "In", "In", "In", "In", "As", "As", "As", "As", "As", "As", "Al", "Al", "Al", "Al", "Al", "Al", "As", "As", "As", "As", "As", "As", "Ni", "Ni", "Ni", "Ni", "Ni", "Ni", "Ni", "Ni", "Ni", "Ni", "Ge", "Ge", "Ge", "Ge", "Ge", "Ge", "Ge", "Ge", "Ge", "Ge", "Ni", "Ni", "Ni", "Ni", "Ni", "Ni", "Ni", "Ni", "Ni", "Ni", "Ge", "Ge", "Ge", "Ge", "Ge", "Ge", "Ge", "Ge", "Ge", "Ge", "Ni", "Ni", "Ni", "Ni", "Ni", "Ni", "Ni", "Ni", "Ni", "Ni", "Ge", "Ge", "Ge", "Ge", "Ge", "Ge", "Ge", "Ge", "Ge", "Ge", "Ni", "Ni", "Ni", "Ni", "Ni", "Ni", "Ni", "Ni", "Ni", "Ni", "Ge", "Ge", "Ge", "Ge", "Ge", "Ge", "Ge", "Ge", "Ge", "Ge"], "cartesian_positions_angstrom": [[-3.842, 8.618, -15.918], [-3.041, 5.333, -15.937], [-4.692, 12.099, -15.874], [1.93, 10.354, -15.914], [-0.809, 11.303, -15.884], [-6.585, 9.613, -15.873], [0.893, 4.674, -15.853], [2.76, 7.042, -15.834], [0.112, 8.017, -15.832], [-5.76, 6.311, -15.789], [-1.321, 3.999, -14.908], [-2.054, 7.308, -14.935], [-3.094, 10.636, -14.878], [-0.495, 0.788, -14.881], [-3.834, 14.07, -14.752], [-6.318, 11.501, -14.319], [0.38, 9.996, -14.216], [-5.417, 8.233, -14.195], [1.147, 6.512, -14.183], [-4.66, 4.815, -14.168], [-3.18, 8.668, -13.434], [-2.483, 5.466, -13.454], [-4.154, 12.171, -13.318], [-7.121, 9.562, -13.342], [-1.469, 11.121, -13.376], [0.277, 4.487, -13.284], [-0.467, 8.023, -13.306], [3.415, 7.394, -13.296], [-1.609, 2.192, -13.285], [-2.201, 14.639, -13.147], [-4.062, 6.827, -12.273], [1.592, 8.343, -12.083], [-6.05, 12.594, -11.937], [-2.457, 12.469, -11.81], [-7.477, 8.021, -11.706], [-1.496, 4.182, -11.811], [-1.87, 8.518, -11.582], [-6.392, 10.362, -10.543], [2.163, 6.39, -10.281], [2.061, 10.355, -10.305], [-6.177, 6.227, -10.17], [-1.992, 6.252, -10.133], [-2.127, 10.565, -9.992], [-4.363, 10.34, -8.685], [-0.001, 2.058, -8.679], [0.052, 10.452, -8.576], [0.109, 6.247, -8.579], [-4.144, 14.521, -8.57], [-4.116, 6.2, -8.549], [-0.003, 12.473, -7.174], [-4.172, 8.319, -7.259], [-4.237, 12.413, -7.28], [0.011, 0.003, -7.269], [0.002, 4.135, -7.286], [0.021, 8.329, -7.248], [-2.134, 12.451, -5.915], [-6.236, 8.31, -5.896], [-6.266, 12.457, -5.889], [2.095, 8.321, -5.899], [-2.056, 4.161, -5.891], [-2.078, 8.32, -5.919], [-2.078, 10.389, -4.298], [-6.233, 6.233, -4.298], [-6.233, 10.389, -4.298], [2.078, 6.233, -4.298], [2.078, 10.389, -4.298], [-2.078, 6.233, -4.298], [0.0, 10.389, -2.695], [-4.156, 6.233, -2.695], [-4.156, 10.389, -2.695], [-4.156, 14.545, -2.695], [0.0, 2.078, -2.695], [0.0, 6.233, -2.695], [0.0, 12.467, -1.348], [-4.156, 8.311, -1.348], [-4.156, 12.467, -1.348], [0.0, 0.0, -1.348], [0.0, 4.156, -1.348], [0.0, 8.311, -1.348], [-2.078, 12.467, 0.0], [-6.233, 8.311, 0.0], [-6.233, 12.467, 0.0], [2.078, 8.311, 0.0], [-2.078, 4.156, 0.0], [-2.078, 8.311, 0.0], [-2.078, 10.389, 1.603], [-6.233, 6.233, 1.603], [-6.233, 10.389, 1.603], [2.078, 6.233, 1.603], [2.078, 10.389, 1.603], [-2.078, 6.233, 1.603], [0.0, 10.389, 3.206], [-4.156, 6.233, 3.206], [-4.156, 10.389, 3.206], [-4.156, 14.545, 3.206], [0.0, 2.078, 3.206], [0.0, 6.233, 3.206], [0.0, 12.467, 4.554], [-4.156, 8.311, 4.554], [-4.156, 12.467, 4.554], [0.0, 0.0, 4.554], [0.0, 4.156, 4.554], [0.0, 8.311, 4.554], [-2.082, 12.416, 5.886], [-6.234, 8.362, 5.882], [-6.232, 12.492, 5.919], [2.083, 8.292, 5.908], [-2.081, 4.154, 5.903], [-2.074, 8.295, 5.919], [-2.106, 14.546, 7.378], [-2.062, 2.066, 7.489], [-6.23, 10.423, 7.531], [-2.074, 10.362, 7.543], [-2.069, 6.214, 7.534], [2.091, 6.244, 7.565], [-4.25, 6.212, 9.025], [-4.063, 14.588, 9.098], [0.043, 10.352, 9.128], [-4.157, 10.407, 9.145], [-0.012, 2.077, 9.133], [0.001, 6.169, 9.158], [-4.356, 8.25, 10.391], [0.038, 12.477, 10.387], [-4.043, 12.54, 10.466], [-0.018, 0.018, 10.481], [-0.086, 8.266, 10.481], [0.07, 4.08, 10.58], [-2.104, 4.748, 11.643], [-2.29, 8.312, 11.722], [2.027, 7.862, 11.726], [-1.92, 11.997, 11.773], [-6.064, 12.534, 11.821], [-6.277, 8.857, 11.924], [-4.466, 7.827, 13.028], [3.986, 8.384, 13.044], [-3.547, 13.134, 13.064], [-1.794, 6.539, 13.112], [-2.506, 10.12, 13.152], [-5.501, 10.754, 13.175], [-1.036, 3.441, 13.181], [-3.818, 4.186, 13.156], [2.18, 6.043, 13.235], [1.322, 9.37, 13.319], [-6.766, 6.919, 13.831], [0.639, 2.063, 14.056], [0.018, 5.39, 14.046], [-0.845, 8.655, 14.042], [-1.811, 12.001, 14.296], [-3.534, 6.184, 14.544], [-5.143, 12.713, 14.679], [-4.202, 9.496, 14.68], [-2.648, 2.904, 14.736], [2.42, 7.872, 14.734], [-7.833, 8.43, 15.612], [-1.236, 6.802, 15.633], [-5.215, 7.471, 15.625], [-0.403, 3.537, 15.68], [-2.928, 13.533, 15.671], [-2.046, 10.032, 15.701], [-6.001, 10.753, 15.726], [-0.138, 12.592, 15.75], [1.549, 5.84, 15.758], [0.707, 9.19, 15.781], [-4.574, 14.813, 16.759], [-1.209, 1.507, 16.722], [-2.089, 4.857, 16.722], [-2.965, 8.086, 16.687], [-3.745, 11.456, 16.717], [1.245, 3.97, 17.289], [0.388, 7.309, 17.286], [-0.437, 10.628, 17.308], [-5.451, 5.674, 17.311], [-6.264, 8.935, 17.284], [-3.48, 13.307, 18.297], [3.994, 8.35, 18.296], [-0.978, 3.368, 18.287], [-1.823, 6.703, 18.279], [-2.659, 9.975, 18.283], [2.105, 5.977, 18.329], [1.296, 9.299, 18.331], [-3.731, 4.305, 18.305], [-4.556, 7.648, 18.323], [-5.378, 10.938, 18.313], [-6.787, 7.001, 19.355], [0.708, 2.022, 19.346], [-0.115, 5.351, 19.324], [-0.935, 8.67, 19.335], [-1.777, 11.976, 19.334], [-5.104, 12.806, 19.907], [2.392, 7.828, 19.925], [-2.605, 2.861, 19.895], [-3.452, 6.184, 19.891], [-4.287, 9.498, 19.907], [-2.886, 13.426, 20.927], [-7.873, 8.478, 20.946], [-0.386, 3.499, 20.932], [-1.227, 6.796, 20.914], [-2.059, 10.121, 20.916], [1.511, 5.823, 20.947], [0.692, 9.172, 20.946], [-0.154, 12.511, 20.944], [-5.166, 7.522, 20.958], [-5.989, 10.834, 20.966], [-4.571, 14.793, 21.969], [-1.267, 1.521, 21.952], [-2.098, 4.815, 21.938], [-2.952, 8.128, 21.927], [-3.788, 11.434, 21.953], [1.226, 3.963, 22.559], [0.421, 7.309, 22.49], [-0.401, 10.65, 22.486], [-5.412, 5.643, 22.52], [-6.267, 8.993, 22.563]]}}, {"contact_face": "(011)", "contact_strains_percent": [3.4, -6.8], "area_angstrom2": 103.6, "formula": "Al24As54Ge54In30Ni60", "electron_barrier_eV": 0.78, "hole_barrier_eV": 0.58, "interface_energy_J_per_m2": 1.08, "k_mesh": [4, 2, 1], "largest_force_eV_per_angstrom": 0.046, "relaxation_settled": true, "thickest_mixed_layer_angstrom": 0.0, "contact_atoms": 114, "contact_atoms_over_3.6_angstrom_from_the_semiconductors": 77, "structure_from_the_learned_potential": {"lattice_angstrom": [[8.311, 0.0, 0.0], [0.0, 12.467, 0.0], [2.836, 6.008, 41.595]], "species": ["Ni", "Ni", "Ni", "Ni", "Ni", "Ni", "Ge", "Ge", "Ge", "Ge", "Ge", "Ge", "Ge", "Ge", "Ge", "Ge", "Ge", "Ge", "Ni", "Ni", "Ni", "Ni", "Ni", "Ni", "Ni", "Ni", "Ni", "Ni", "Ni", "Ni", "As", "As", "As", "As", "As", "As", "In", "In", "In", "In", "In", "In", "As", "As", "As", "As", "As", "As", "Al", "Al", "Al", "Al", "Al", "Al", "As", "As", "As", "As", "As", "As", "In", "In", "In", "In", "In", "In", "As", "As", "As", "As", "As", "As", "Al", "Al", "Al", "Al", "Al", "Al", "As", "As", "As", "As", "As", "As", "In", "In", "In", "In", "In", "In", "As", "As", "As", "As", "As", "As", "Al", "Al", "Al", "Al", "Al", "Al", "As", "As", "As", "As", "As", "As", "In", "In", "In", "In", "In", "In", "As", "As", "As", "As", "As", "As", "Al", "Al", "Al", "Al", "Al", "Al", "As", "As", "As", "As", "As", "As", "In", "In", "In", "In", "In", "In", "Ge", "Ge", "Ge", "Ge", "Ge", "Ge", "Ni", "Ni", "Ni", "Ni", "Ni", "Ni", "Ni", "Ni", "Ni", "Ni", "Ni", "Ni", "Ge", "Ge", "Ge", "Ge", "Ge", "Ge", "Ge", "Ge", "Ge", "Ge", "Ge", "Ge", "Ni", "Ni", "Ni", "Ni", "Ni", "Ni", "Ni", "Ni", "Ni", "Ni", "Ni", "Ni", "Ge", "Ge", "Ge", "Ge", "Ge", "Ge", "Ge", "Ge", "Ge", "Ge", "Ge", "Ge", "Ni", "Ni", "Ni", "Ni", "Ni", "Ni", "Ni", "Ni", "Ni", "Ni", "Ni", "Ni", "Ge", "Ge", "Ge", "Ge", "Ge", "Ge", "Ge", "Ge", "Ge", "Ge", "Ge", "Ge", "Ni", "Ni", "Ni", "Ni", "Ni", "Ni"], "cartesian_positions_angstrom": [[0.475, 10.342, -15.924], [7.492, 6.135, -15.919], [3.259, 6.212, -15.884], [4.698, 10.263, -15.883], [1.925, 1.984, -15.873], [6.008, 2.025, -15.857], [2.603, 10.62, -15.008], [5.419, 6.401, -15.006], [5.637, 12.312, -14.971], [2.818, 4.072, -14.952], [8.16, 2.263, -14.915], [8.374, 8.216, -14.916], [2.539, 7.54, -13.956], [2.896, 0.845, -13.946], [5.32, 3.384, -13.94], [8.39, 5.039, -13.934], [8.171, 11.653, -13.931], [5.696, 9.138, -13.941], [3.593, 9.564, -13.12], [5.107, 1.211, -13.068], [6.335, 5.418, -12.98], [2.246, 5.4, -12.963], [4.582, 7.132, -12.962], [0.867, 1.271, -12.901], [7.839, 9.511, -12.89], [3.118, 2.959, -12.911], [1.863, 11.302, -12.851], [6.025, 11.27, -12.876], [0.415, 7.153, -12.828], [7.324, 2.986, -12.821], [3.995, 11.824, -12.02], [4.27, 4.866, -11.989], [7.111, 0.777, -11.88], [1.639, 9.105, -11.868], [1.107, 3.503, -11.856], [6.628, 7.586, -11.856], [1.868, 6.37, -10.509], [6.419, 10.286, -10.48], [2.029, 1.504, -10.196], [6.34, 2.67, -10.078], [6.23, 5.623, -9.917], [2.065, 10.999, -9.899], [3.968, 6.271, -8.711], [4.159, 2.078, -8.699], [4.322, 10.363, -8.699], [0.079, 6.216, -8.548], [8.221, 10.422, -8.536], [0.053, 2.078, -8.487], [-0.042, 0.022, -7.173], [8.374, 4.147, -7.182], [8.302, 8.316, -7.241], [4.228, -0.009, -7.323], [4.084, 4.174, -7.33], [4.144, 8.314, -7.31], [6.209, 0.005, -5.86], [6.205, 4.169, -5.951], [6.211, 8.3, -5.918], [2.119, -0.014, -5.938], [2.114, 4.155, -5.856], [2.083, 8.322, -5.916], [6.233, 10.389, -4.298], [6.233, 2.078, -4.298], [6.233, 6.233, -4.298], [2.078, 10.389, -4.298], [2.078, 2.078, -4.298], [2.078, 6.233, -4.298], [0.0, 10.389, -2.695], [0.0, 2.078, -2.695], [0.0, 6.233, -2.695], [4.156, 10.389, -2.695], [4.156, 2.078, -2.695], [4.156, 6.233, -2.695], [0.0, 0.0, -1.348], [8.311, 4.156, -1.348], [8.311, 8.311, -1.348], [4.156, 0.0, -1.348], [4.156, 4.156, -1.348], [4.156, 8.311, -1.348], [6.233, 0.0, 0.0], [6.233, 4.156, 0.0], [6.233, 8.311, 0.0], [2.078, 0.0, 0.0], [2.078, 4.156, 0.0], [2.078, 8.311, 0.0], [6.233, 10.389, 1.603], [6.233, 2.078, 1.603], [6.233, 6.233, 1.603], [2.078, 10.389, 1.603], [2.078, 2.078, 1.603], [2.078, 6.233, 1.603], [0.0, 10.389, 3.206], [0.0, 2.078, 3.206], [0.0, 6.233, 3.206], [4.156, 10.389, 3.206], [4.156, 2.078, 3.206], [4.156, 6.233, 3.206], [0.0, 0.0, 4.554], [8.311, 4.156, 4.554], [8.311, 8.311, 4.554], [4.156, 0.0, 4.554], [4.156, 4.156, 4.554], [4.156, 8.311, 4.554], [6.227, -0.017, 5.89], [6.229, 4.144, 5.9], [6.232, 8.308, 5.915], [2.084, -0.001, 5.892], [2.079, 4.149, 5.92], [2.08, 8.311, 5.903], [6.203, 2.055, 7.489], [2.1, 10.396, 7.498], [6.231, 6.216, 7.508], [2.094, 2.057, 7.517], [6.223, 10.394, 7.518], [2.061, 6.241, 7.516], [8.288, 2.03, 9.068], [0.02, 10.418, 9.088], [4.151, 6.228, 9.114], [8.297, 6.224, 9.13], [4.152, 10.402, 9.147], [4.166, 2.034, 9.15], [0.045, 4.082, 10.416], [8.252, 8.356, 10.43], [4.129, 4.146, 10.453], [8.305, 0.001, 10.474], [4.179, 8.304, 10.47], [4.176, 12.446, 10.563], [2.046, 8.222, 11.736], [6.257, 4.208, 11.731], [2.095, 3.992, 11.809], [6.206, 8.445, 11.85], [2.037, 0.051, 11.894], [6.289, 12.368, 11.924], [6.913, 6.298, 13.199], [1.45, 6.135, 13.218], [1.638, 10.289, 13.239], [6.493, 2.161, 13.288], [2.27, 2.03, 13.69], [6.024, 10.37, 13.769], [8.217, 9.425, 15.312], [0.067, 2.6, 15.317], [5.226, 1.151, 15.396], [2.997, 10.856, 15.416], [5.63, 6.731, 15.421], [2.539, 5.273, 15.43], [5.117, 11.376, 16.152], [2.253, 3.014, 16.16], [7.824, 7.232, 16.24], [6.054, 8.979, 16.257], [3.201, 0.593, 16.378], [6.39, 3.084, 16.382], [0.941, 11.389, 16.414], [3.628, 7.219, 16.41], [0.45, 4.727, 16.472], [7.306, 0.686, 16.52], [4.54, 4.842, 16.536], [1.833, 8.979, 16.559], [1.165, 1.076, 17.313], [7.087, 10.959, 17.32], [6.722, 5.24, 17.336], [4.042, 9.345, 17.336], [4.226, 2.658, 17.351], [1.478, 6.775, 17.361], [6.966, 7.958, 18.302], [4.258, 12.053, 18.31], [1.483, 3.718, 18.346], [6.753, 2.01, 18.415], [3.981, 6.157, 18.45], [1.243, 10.294, 18.435], [3.608, 3.984, 19.309], [6.395, 12.303, 19.273], [0.812, 8.122, 19.268], [2.171, 12.367, 19.257], [4.92, 8.215, 19.331], [7.701, 4.072, 19.266], [4.676, 1.679, 19.522], [7.468, 10.005, 19.524], [1.9, 5.83, 19.558], [3.289, 10.066, 19.517], [6.023, 5.918, 19.542], [0.479, 1.736, 19.526], [2.606, 2.014, 20.459], [5.403, 10.349, 20.463], [8.14, 6.187, 20.475], [5.638, 3.749, 20.473], [0.104, 12.05, 20.47], [2.834, 7.91, 20.484], [2.635, 11.385, 21.419], [5.397, 7.243, 21.456], [8.176, 3.092, 21.416], [5.675, 0.622, 21.437], [0.126, 8.919, 21.445], [2.904, 4.769, 21.466], [5.042, 5.085, 22.396], [7.812, 0.929, 22.372], [2.257, 9.233, 22.403], [3.599, 0.963, 22.376], [6.363, 9.282, 22.395], [0.824, 5.126, 22.385], [6.104, 2.755, 22.597], [0.557, 11.059, 22.601], [3.316, 6.91, 22.613], [4.654, 11.111, 22.606], [7.418, 6.949, 22.634], [1.877, 2.79, 22.61], [4.024, 3.087, 23.532], [6.791, 11.42, 23.544], [1.247, 7.248, 23.576], [7.065, 4.784, 23.566], [1.521, 0.631, 23.544], [4.28, 8.958, 23.574], [4.074, -0.027, 24.52], [6.826, 8.292, 24.526], [1.284, 4.138, 24.523], [7.079, 1.706, 24.525], [1.518, 10.006, 24.546], [4.306, 5.873, 24.538], [6.448, 6.144, 25.464], [0.917, 1.97, 25.46], [3.64, 10.282, 25.495], [4.992, 2.031, 25.475], [7.742, 10.325, 25.466], [2.242, 6.184, 25.506]]}, "structure_relaxed_in_r2scan": {"lattice_angstrom": [[8.311, 0.0, 0.0], [0.0, 12.467, 0.0], [2.839, 6.016, 41.614]], "species": ["Ni", "Ni", "Ni", "Ni", "Ni", "Ni", "Ge", "Ge", "Ge", "Ge", "Ge", "Ge", "Ge", "Ge", "Ge", "Ge", "Ge", "Ge", "Ni", "Ni", "Ni", "Ni", "Ni", "Ni", "Ni", "Ni", "Ni", "Ni", "Ni", "Ni", "As", "As", "As", "As", "As", "As", "In", "In", "In", "In", "In", "In", "As", "As", "As", "As", "As", "As", "Al", "Al", "Al", "Al", "Al", "Al", "As", "As", "As", "As", "As", "As", "In", "In", "In", "In", "In", "In", "As", "As", "As", "As", "As", "As", "Al", "Al", "Al", "Al", "Al", "Al", "As", "As", "As", "As", "As", "As", "In", "In", "In", "In", "In", "In", "As", "As", "As", "As", "As", "As", "Al", "Al", "Al", "Al", "Al", "Al", "As", "As", "As", "As", "As", "As", "In", "In", "In", "In", "In", "In", "As", "As", "As", "As", "As", "As", "Al", "Al", "Al", "Al", "Al", "Al", "As", "As", "As", "As", "As", "As", "In", "In", "In", "In", "In", "In", "Ge", "Ge", "Ge", "Ge", "Ge", "Ge", "Ni", "Ni", "Ni", "Ni", "Ni", "Ni", "Ni", "Ni", "Ni", "Ni", "Ni", "Ni", "Ge", "Ge", "Ge", "Ge", "Ge", "Ge", "Ge", "Ge", "Ge", "Ge", "Ge", "Ge", "Ni", "Ni", "Ni", "Ni", "Ni", "Ni", "Ni", "Ni", "Ni", "Ni", "Ni", "Ni", "Ge", "Ge", "Ge", "Ge", "Ge", "Ge", "Ge", "Ge", "Ge", "Ge", "Ge", "Ge", "Ni", "Ni", "Ni", "Ni", "Ni", "Ni", "Ni", "Ni", "Ni", "Ni", "Ni", "Ni", "Ge", "Ge", "Ge", "Ge", "Ge", "Ge", "Ge", "Ge", "Ge", "Ge", "Ge", "Ge", "Ni", "Ni", "Ni", "Ni", "Ni", "Ni"], "cartesian_positions_angstrom": [[0.479, 10.325, -15.936], [7.468, 6.123, -15.964], [3.255, 6.187, -15.896], [4.679, 10.238, -15.897], [1.896, 1.974, -15.872], [6.002, 2.003, -15.845], [2.592, 10.618, -14.998], [5.43, 6.386, -14.977], [5.642, 12.285, -14.992], [2.834, 4.045, -14.971], [8.148, 2.26, -14.88], [8.393, 8.193, -14.94], [2.561, 7.533, -13.978], [2.903, 0.831, -13.948], [5.341, 3.406, -13.924], [8.356, 5.066, -13.934], [8.205, 11.639, -13.934], [5.727, 9.135, -13.96], [3.629, 9.567, -13.121], [5.137, 1.21, -13.099], [6.351, 5.426, -12.854], [2.221, 5.396, -12.974], [4.59, 7.14, -12.945], [0.9, 1.271, -12.865], [7.866, 9.5, -12.878], [3.119, 2.95, -12.914], [1.882, 11.282, -12.803], [6.059, 11.254, -12.886], [0.435, 7.172, -12.812], [7.31, 2.965, -12.766], [4.047, 11.852, -12.023], [4.226, 4.843, -11.981], [7.14, 0.737, -11.874], [1.688, 9.081, -11.865], [1.1, 3.523, -11.866], [6.632, 7.62, -11.852], [1.892, 6.389, -10.526], [6.378, 10.266, -10.494], [2.021, 1.509, -10.212], [6.319, 2.652, -10.119], [6.25, 5.638, -9.938], [2.026, 10.999, -9.924], [3.983, 6.262, -8.71], [4.148, 2.082, -8.701], [4.291, 10.381, -8.704], [0.096, 6.211, -8.555], [8.188, 10.42, -8.546], [0.038, 2.086, -8.5], [-0.054, 0.023, -7.184], [8.368, 4.147, -7.183], [8.3, 8.313, -7.242], [4.222, -0.003, -7.318], [4.08, 4.173, -7.326], [4.142, 8.318, -7.314], [6.204, 0.007, -5.856], [6.198, 4.166, -5.942], [6.209, 8.304, -5.916], [2.11, -0.008, -5.936], [2.107, 4.154, -5.853], [2.08, 8.32, -5.914], [6.233, 10.389, -4.298], [6.233, 2.078, -4.298], [6.233, 6.233, -4.298], [2.078, 10.389, -4.298], [2.078, 2.078, -4.298], [2.078, 6.233, -4.298], [0.0, 10.389, -2.695], [0.0, 2.078, -2.695], [0.0, 6.233, -2.695], [4.156, 10.389, -2.695], [4.156, 2.078, -2.695], [4.156, 6.233, -2.695], [0.0, 0.0, -1.348], [8.311, 4.156, -1.348], [8.311, 8.311, -1.348], [4.156, 0.0, -1.348], [4.156, 4.156, -1.348], [4.156, 8.311, -1.348], [6.233, 0.0, 0.0], [6.233, 4.156, 0.0], [6.233, 8.311, 0.0], [2.078, 0.0, 0.0], [2.078, 4.156, 0.0], [2.078, 8.311, 0.0], [6.233, 10.389, 1.603], [6.233, 2.078, 1.603], [6.233, 6.233, 1.603], [2.078, 10.389, 1.603], [2.078, 2.078, 1.603], [2.078, 6.233, 1.603], [0.0, 10.389, 3.206], [0.0, 2.078, 3.206], [0.0, 6.233, 3.206], [4.156, 10.389, 3.206], [4.156, 2.078, 3.206], [4.156, 6.233, 3.206], [0.0, 0.0, 4.554], [8.311, 4.156, 4.554], [8.311, 8.311, 4.554], [4.156, 0.0, 4.554], [4.156, 4.156, 4.554], [4.156, 8.311, 4.554], [6.228, -0.013, 5.892], [6.229, 4.147, 5.901], [6.233, 8.31, 5.916], [2.084, 0.001, 5.894], [2.078, 4.152, 5.92], [2.08, 8.312, 5.904], [6.206, 2.059, 7.487], [2.102, 10.397, 7.496], [6.234, 6.218, 7.507], [2.095, 2.058, 7.516], [6.228, 10.396, 7.517], [2.058, 6.243, 7.515], [8.289, 2.036, 9.059], [0.022, 10.417, 9.08], [4.15, 6.229, 9.103], [8.295, 6.225, 9.128], [4.155, 10.394, 9.136], [4.166, 2.048, 9.14], [0.037, 4.082, 10.418], [8.252, 8.358, 10.43], [4.117, 4.155, 10.454], [8.306, 0.005, 10.463], [4.19, 8.298, 10.465], [4.178, 12.45, 10.536], [2.053, 8.225, 11.725], [6.247, 4.21, 11.728], [2.084, 4.002, 11.817], [6.21, 8.44, 11.858], [2.05, 0.072, 11.872], [6.282, 12.365, 11.905], [6.923, 6.277, 13.217], [1.446, 6.164, 13.232], [1.666, 10.309, 13.207], [6.493, 2.151, 13.268], [2.311, 2.024, 13.704], [6.003, 10.388, 13.773], [8.237, 9.43, 15.297], [0.04, 2.576, 15.317], [5.252, 1.143, 15.403], [2.96, 10.838, 15.432], [5.617, 6.737, 15.419], [2.523, 5.249, 15.434], [5.091, 11.364, 16.139], [2.223, 2.994, 16.151], [7.809, 7.231, 16.196], [6.065, 9.0, 16.219], [3.206, 0.601, 16.345], [6.373, 3.09, 16.381], [0.918, 11.395, 16.416], [3.598, 7.206, 16.383], [0.437, 4.719, 16.452], [7.316, 0.691, 16.525], [4.547, 4.854, 16.516], [1.836, 8.98, 16.558], [1.178, 1.07, 17.341], [7.069, 10.965, 17.314], [6.723, 5.238, 17.344], [4.052, 9.331, 17.342], [4.213, 2.669, 17.339], [1.451, 6.787, 17.358], [6.977, 7.956, 18.278], [4.257, 12.049, 18.3], [1.473, 3.71, 18.34], [6.752, 2.03, 18.419], [3.975, 6.174, 18.445], [1.258, 10.304, 18.439], [3.604, 3.999, 19.31], [6.398, 12.323, 19.278], [0.816, 8.136, 19.286], [2.192, 12.371, 19.299], [4.943, 8.221, 19.34], [7.713, 4.087, 19.3], [4.652, 1.676, 19.513], [7.454, 10.007, 19.508], [1.875, 5.829, 19.543], [3.289, 10.054, 19.538], [6.014, 5.911, 19.548], [0.457, 1.718, 19.559], [2.591, 2.046, 20.466], [5.401, 10.367, 20.476], [8.129, 6.214, 20.49], [5.634, 3.734, 20.477], [0.11, 12.017, 20.47], [2.843, 7.894, 20.486], [2.634, 11.395, 21.452], [5.385, 7.269, 21.473], [8.159, 3.125, 21.446], [5.688, 0.61, 21.438], [0.128, 8.91, 21.452], [2.912, 4.759, 21.463], [5.051, 5.114, 22.391], [7.831, 0.958, 22.338], [2.262, 9.245, 22.406], [3.623, 0.97, 22.371], [6.379, 9.279, 22.418], [0.846, 5.135, 22.402], [6.072, 2.746, 22.614], [0.534, 11.051, 22.619], [3.288, 6.906, 22.622], [4.657, 11.094, 22.626], [7.402, 6.926, 22.658], [1.863, 2.767, 22.626], [4.005, 3.107, 23.537], [6.784, 11.429, 23.559], [1.232, 7.263, 23.595], [7.067, 4.761, 23.571], [1.528, 0.613, 23.527], [4.278, 8.944, 23.59], [4.071, -0.004, 24.528], [6.817, 8.308, 24.555], [1.283, 4.152, 24.543], [7.106, 1.683, 24.523], [1.536, 9.977, 24.56], [4.314, 5.861, 24.543], [6.448, 6.146, 25.481], [0.934, 1.978, 25.46], [3.639, 10.303, 25.536], [5.026, 2.037, 25.471], [7.775, 10.331, 25.492], [2.259, 6.186, 25.528]]}}, {"contact_face": "(001)", "contact_strains_percent": [1.3, -7.0], "area_angstrom2": 103.6, "formula": "Al23As49Ge48In24Ni60", "electron_barrier_eV": 0.64, "hole_barrier_eV": 0.72, "interface_energy_J_per_m2": 1.19, "rough_electron_barriers_at_the_semiconductors_upper_and_lower_faces_from_the_field_in_its_middle_eV": [0.44, 0.84], "k_mesh": [4, 2, 1], "largest_force_eV_per_angstrom": 0.086, "relaxation_settled": true, "thickest_mixed_layer_angstrom": 0.0, "contact_atoms": 108, "contact_atoms_over_3.6_angstrom_from_the_semiconductors": 63, "structure_from_the_learned_potential": {"lattice_angstrom": [[8.311, 0.0, 0.0], [0.0, 12.467, 0.0], [0.406, 1.378, 36.926]], "species": ["Ni", "Ni", "Ni", "Ni", "Ni", "Ni", "Ge", "Ge", "Ge", "Ge", "Ge", "Ge", "Ge", "Ge", "Ge", "Ge", "Ge", "Ge", "Ni", "Ni", "Ni", "Ni", "Ni", "Ni", "Ni", "Ni", "Ni", "Ni", "Ni", "Ni", "As", "As", "As", "As", "As", "As", "Al", "In", "In", "In", "In", "In", "As", "As", "As", "As", "As", "As", "In", "Al", "Al", "Al", "Al", "Al", "Al", "As", "As", "As", "As", "As", "As", "In", "In", "In", "In", "In", "In", "As", "As", "As", "As", "As", "As", "Al", "Al", "Al", "Al", "Al", "Al", "As", "As", "As", "As", "As", "As", "In", "In", "In", "In", "In", "In", "As", "As", "As", "As", "As", "As", "Al", "Al", "Al", "Al", "Al", "Al", "As", "As", "As", "As", "As", "As", "In", "In", "In", "In", "In", "In", "As", "As", "As", "As", "As", "As", "Al", "Al", "As", "Al", "Al", "Ni", "Ni", "Ni", "Ni", "Ni", "Ni", "Ni", "Ni", "Ni", "Ni", "Ni", "Ge", "Ge", "Ge", "Ge", "Ge", "Ge", "Ni", "Ge", "Ge", "Ge", "Ge", "Ge", "Ge", "Ni", "Ni", "Ni", "Ni", "Ni", "Ni", "Ni", "Ni", "Ni", "Ni", "Ni", "Ni", "Ge", "Ge", "Ge", "Ge", "Ge", "Ge", "Ge", "Ge", "Ge", "Ge", "Ge", "Ge", "Ni", "Ni", "Ni", "Ni", "Ni", "Ni", "Ni", "Ni", "Ni", "Ni", "Ni", "Ni", "Ge", "Ge", "Ge", "Ge", "Ge", "Ge", "Ge", "Ge", "Ge", "Ge", "Ge", "Ge", "Ni", "Ni", "Ni", "Ni", "Ni", "Ni"], "cartesian_positions_angstrom": [[7.935, 8.001, -16.352], [5.139, 3.838, -16.341], [2.418, -0.327, -16.285], [5.422, 9.806, -16.137], [8.156, 1.478, -16.118], [2.624, 5.64, -16.086], [1.954, 1.822, -15.271], [7.216, 3.524, -15.192], [1.745, 7.79, -15.192], [4.528, -0.542, -15.107], [7.527, 10.152, -15.298], [4.738, 5.976, -15.222], [4.37, 8.683, -14.338], [7.168, 0.342, -14.16], [4.734, 2.772, -14.189], [1.653, 4.502, -14.175], [2.021, 11.119, -14.153], [7.442, 6.975, -14.218], [0.993, 0.714, -13.4], [1.262, 6.68, -13.243], [6.835, 2.455, -13.087], [3.796, 4.851, -13.347], [4.16, 10.729, -13.088], [6.495, 9.049, -13.475], [7.779, 4.828, -13.252], [5.04, 0.663, -12.96], [8.279, 10.762, -13.144], [2.72, 2.461, -13.112], [2.312, 9.016, -12.998], [5.443, 6.708, -12.998], [8.918, 2.915, -12.31], [2.886, 0.344, -12.018], [5.754, 4.52, -12.059], [8.471, 8.551, -12.155], [3.189, 6.828, -12.059], [6.215, 11.178, -12.096], [4.779, 8.751, -11.733], [2.196, 10.413, -10.651], [6.065, 1.929, -10.604], [6.212, 6.666, -10.232], [2.048, 2.756, -9.981], [2.217, 5.603, -9.914], [8.13, 2.054, -8.744], [3.937, 10.409, -8.524], [8.307, 6.274, -8.669], [0.245, 10.406, -8.655], [4.223, 2.08, -8.662], [4.278, 6.247, -8.445], [6.23, 9.99, -9.662], [-0.009, 0.04, -7.311], [8.242, 4.133, -7.337], [8.387, 8.328, -7.276], [4.115, 0.041, -7.253], [4.229, 4.131, -7.212], [4.129, 8.33, -7.175], [6.222, -0.009, -5.935], [6.268, 4.144, -5.864], [6.278, 8.335, -5.926], [2.045, 0.023, -5.908], [2.056, 4.14, -5.965], [2.074, 8.301, -5.852], [6.233, 10.389, -4.298], [6.233, 2.078, -4.298], [6.233, 6.233, -4.298], [2.078, 10.389, -4.298], [2.078, 2.078, -4.298], [2.078, 6.233, -4.298], [0.0, 10.389, -2.695], [0.0, 2.078, -2.695], [0.0, 6.233, -2.695], [4.156, 10.389, -2.695], [4.156, 2.078, -2.695], [4.156, 6.233, -2.695], [0.0, 0.0, -1.348], [8.311, 4.156, -1.348], [8.311, 8.311, -1.348], [4.156, 0.0, -1.348], [4.156, 4.156, -1.348], [4.156, 8.311, -1.348], [6.233, 0.0, 0.0], [6.233, 4.156, 0.0], [6.233, 8.311, 0.0], [2.078, 0.0, 0.0], [2.078, 4.156, 0.0], [2.078, 8.311, 0.0], [6.233, 10.389, 1.603], [6.233, 2.078, 1.603], [6.233, 6.233, 1.603], [2.078, 10.389, 1.603], [2.078, 2.078, 1.603], [2.078, 6.233, 1.603], [0.0, 10.389, 3.206], [0.0, 2.078, 3.206], [0.0, 6.233, 3.206], [4.156, 10.389, 3.206], [4.156, 2.078, 3.206], [4.156, 6.233, 3.206], [0.0, 0.0, 4.554], [8.311, 4.156, 4.554], [8.311, 8.311, 4.554], [4.156, 0.0, 4.554], [4.156, 4.156, 4.554], [4.156, 8.311, 4.554], [6.234, 0.022, 5.875], [6.24, 4.078, 5.87], [6.242, 8.437, 5.866], [2.074, 0.091, 5.948], [2.066, 4.069, 5.957], [2.061, 8.214, 5.964], [6.339, 6.272, 7.241], [2.148, 10.399, 7.4], [1.864, 6.083, 7.615], [6.257, 10.488, 7.526], [6.112, 2.032, 7.544], [1.879, 2.096, 7.752], [4.293, 6.391, 8.851], [8.386, 10.439, 9.022], [7.926, 5.59, 9.201], [4.151, 10.781, 9.154], [4.125, 1.991, 9.267], [8.047, 2.048, 9.457], [4.746, 8.49, 10.118], [5.044, 4.337, 10.203], [2.098, 5.751, 10.615], [8.021, 8.628, 10.63], [-0.065, 12.265, 10.692], [4.138, 12.497, 10.799], [4.192, 6.298, 11.37], [1.082, 2.051, 11.349], [6.197, 10.366, 11.268], [7.316, 3.893, 10.859], [1.946, 7.934, 11.593], [3.063, 3.923, 11.699], [-0.022, 6.359, 11.354], [5.201, 2.246, 11.372], [3.416, 10.144, 11.26], [6.163, 7.894, 11.847], [6.004, 12.621, 12.225], [1.358, 10.051, 12.382], [0.807, 4.137, 12.434], [6.298, 5.669, 12.364], [3.163, 1.657, 12.342], [3.979, 8.316, 12.658], [7.891, 11.446, 12.905], [3.786, 5.254, 13.474], [0.865, 0.966, 13.404], [3.632, 11.46, 13.134], [6.37, 2.958, 13.175], [6.628, 9.469, 13.452], [0.77, 6.99, 13.457], [6.942, 7.257, 14.351], [4.12, 3.007, 14.173], [7.11, 0.915, 14.432], [4.715, 8.983, 14.763], [1.705, 4.943, 14.528], [1.549, 11.291, 14.422], [0.411, 9.104, 14.598], [-0.013, 3.122, 14.446], [5.608, 11.455, 14.382], [2.837, 7.266, 14.46], [5.875, 4.847, 14.581], [2.977, 0.795, 14.608], [7.745, 11.242, 15.519], [7.925, 5.284, 15.535], [5.082, 1.133, 15.522], [2.521, 9.404, 15.563], [4.956, 6.837, 15.584], [2.126, 2.829, 15.506], [2.124, 12.112, 16.551], [2.349, 6.221, 16.517], [7.832, 2.025, 16.472], [5.17, 10.479, 16.518], [7.68, 8.006, 16.492], [4.831, 3.769, 16.449], [1.644, 1.798, 17.611], [1.454, 8.306, 17.435], [6.93, 4.146, 17.399], [4.204, 12.484, 17.448], [7.252, 10.12, 17.635], [4.445, 5.905, 17.688], [0.006, 12.414, 17.526], [0.338, 5.995, 17.714], [5.849, 1.857, 17.718], [3.177, 10.132, 17.762], [5.525, 8.288, 17.436], [2.725, 4.088, 17.475], [1.005, 10.408, 18.615], [0.688, 3.819, 18.628], [6.277, 12.155, 18.638], [3.504, 7.936, 18.64], [6.508, 6.272, 18.616], [3.692, 2.099, 18.632], [0.755, 0.785, 19.62], [0.989, 7.344, 19.6], [6.516, 3.195, 19.588], [3.784, 11.536, 19.61], [6.285, 9.056, 19.575], [3.468, 4.899, 19.624], [1.737, 11.25, 20.714], [1.323, 5.177, 20.543], [6.887, 1.036, 20.544], [4.119, 9.332, 20.462], [7.265, 7.052, 20.743], [4.485, 2.913, 20.726]]}, "structure_relaxed_in_r2scan": {"lattice_angstrom": [[8.311, 0.0, 0.0], [0.0, 12.467, 0.0], [0.406, 1.386, 36.966]], "species": ["Ni", "Ni", "Ni", "Ni", "Ni", "Ni", "Ge", "Ge", "Ge", "Ge", "Ge", "Ge", "Ge", "Ge", "Ge", "Ge", "Ge", "Ge", "Ni", "Ni", "Ni", "Ni", "Ni", "Ni", "Ni", "Ni", "Ni", "Ni", "Ni", "Ni", "As", "As", "As", "As", "As", "As", "Al", "In", "In", "In", "In", "In", "As", "As", "As", "As", "As", "As", "In", "Al", "Al", "Al", "Al", "Al", "Al", "As", "As", "As", "As", "As", "As", "In", "In", "In", "In", "In", "In", "As", "As", "As", "As", "As", "As", "Al", "Al", "Al", "Al", "Al", "Al", "As", "As", "As", "As", "As", "As", "In", "In", "In", "In", "In", "In", "As", "As", "As", "As", "As", "As", "Al", "Al", "Al", "Al", "Al", "Al", "As", "As", "As", "As", "As", "As", "In", "In", "In", "In", "In", "In", "As", "As", "As", "As", "As", "As", "Al", "Al", "As", "Al", "Al", "Ni", "Ni", "Ni", "Ni", "Ni", "Ni", "Ni", "Ni", "Ni", "Ni", "Ni", "Ge", "Ge", "Ge", "Ge", "Ge", "Ge", "Ni", "Ge", "Ge", "Ge", "Ge", "Ge", "Ge", "Ni", "Ni", "Ni", "Ni", "Ni", "Ni", "Ni", "Ni", "Ni", "Ni", "Ni", "Ni", "Ge", "Ge", "Ge", "Ge", "Ge", "Ge", "Ge", "Ge", "Ge", "Ge", "Ge", "Ge", "Ni", "Ni", "Ni", "Ni", "Ni", "Ni", "Ni", "Ni", "Ni", "Ni", "Ni", "Ni", "Ge", "Ge", "Ge", "Ge", "Ge", "Ge", "Ge", "Ge", "Ge", "Ge", "Ge", "Ge", "Ni", "Ni", "Ni", "Ni", "Ni", "Ni"], "cartesian_positions_angstrom": [[7.892, 8.007, -16.357], [5.112, 3.838, -16.358], [2.4, -0.343, -16.268], [5.466, 9.785, -16.171], [8.165, 1.466, -16.176], [2.64, 5.614, -16.11], [1.949, 1.812, -15.273], [7.201, 3.505, -15.225], [1.72, 7.744, -15.233], [4.521, -0.575, -15.132], [7.56, 10.175, -15.297], [4.742, 5.983, -15.209], [4.348, 8.726, -14.342], [7.164, 0.356, -14.178], [4.72, 2.762, -14.215], [1.632, 4.473, -14.19], [2.005, 11.072, -14.148], [7.416, 6.955, -14.231], [0.984, 0.697, -13.398], [1.267, 6.662, -13.252], [6.811, 2.457, -13.108], [3.754, 4.858, -13.353], [4.149, 10.78, -13.07], [6.487, 9.037, -13.508], [7.751, 4.811, -13.266], [5.054, 0.673, -12.935], [8.281, 10.745, -13.097], [2.729, 2.433, -13.1], [2.363, 9.001, -12.854], [5.438, 6.694, -12.94], [8.902, 2.905, -12.32], [2.885, 0.311, -12.031], [5.7, 4.482, -12.066], [8.459, 8.509, -12.178], [3.182, 6.841, -12.044], [6.234, 11.206, -12.084], [4.796, 8.794, -11.741], [2.182, 10.428, -10.628], [6.081, 1.874, -10.621], [6.243, 6.673, -10.288], [2.088, 2.79, -9.996], [2.223, 5.597, -9.873], [8.151, 2.057, -8.764], [3.942, 10.415, -8.518], [8.302, 6.282, -8.66], [0.241, 10.4, -8.627], [4.245, 2.074, -8.663], [4.318, 6.265, -8.459], [6.233, 9.988, -9.665], [-0.007, 0.05, -7.31], [8.246, 4.127, -7.342], [8.377, 8.323, -7.261], [4.118, 0.046, -7.241], [4.237, 4.134, -7.228], [4.131, 8.333, -7.176], [6.227, -0.005, -5.921], [6.271, 4.147, -5.859], [6.271, 8.334, -5.904], [2.043, 0.026, -5.896], [2.064, 4.148, -5.959], [2.075, 8.299, -5.847], [6.233, 10.389, -4.298], [6.233, 2.078, -4.298], [6.233, 6.233, -4.298], [2.078, 10.389, -4.298], [2.078, 2.078, -4.298], [2.078, 6.233, -4.298], [0.0, 10.389, -2.695], [0.0, 2.078, -2.695], [0.0, 6.233, -2.695], [4.156, 10.389, -2.695], [4.156, 2.078, -2.695], [4.156, 6.233, -2.695], [0.0, 0.0, -1.348], [8.311, 4.156, -1.348], [8.311, 8.311, -1.348], [4.156, 0.0, -1.348], [4.156, 4.156, -1.348], [4.156, 8.311, -1.348], [6.233, 0.0, 0.0], [6.233, 4.156, 0.0], [6.233, 8.311, 0.0], [2.078, 0.0, 0.0], [2.078, 4.156, 0.0], [2.078, 8.311, 0.0], [6.233, 10.389, 1.603], [6.233, 2.078, 1.603], [6.233, 6.233, 1.603], [2.078, 10.389, 1.603], [2.078, 2.078, 1.603], [2.078, 6.233, 1.603], [0.0, 10.389, 3.206], [0.0, 2.078, 3.206], [0.0, 6.233, 3.206], [4.156, 10.389, 3.206], [4.156, 2.078, 3.206], [4.156, 6.233, 3.206], [0.0, 0.0, 4.554], [8.311, 4.156, 4.554], [8.311, 8.311, 4.554], [4.156, 0.0, 4.554], [4.156, 4.156, 4.554], [4.156, 8.311, 4.554], [6.238, 0.011, 5.873], [6.238, 4.064, 5.872], [6.238, 8.429, 5.864], [2.071, 0.104, 5.949], [2.073, 4.091, 5.951], [2.056, 8.225, 5.956], [6.252, 6.258, 7.239], [2.098, 10.403, 7.41], [1.82, 6.1, 7.63], [6.222, 10.477, 7.542], [6.175, 2.011, 7.552], [1.934, 2.122, 7.758], [4.216, 6.43, 8.85], [8.347, 10.454, 9.039], [7.884, 5.674, 9.171], [4.102, 10.772, 9.147], [4.185, 1.946, 9.245], [8.115, 2.107, 9.427], [4.707, 8.484, 10.13], [5.015, 4.347, 10.209], [2.104, 5.652, 10.669], [8.035, 8.638, 10.662], [0.017, 12.276, 10.714], [4.155, 12.491, 10.776], [4.182, 6.301, 11.374], [1.082, 2.039, 11.345], [6.145, 10.366, 11.293], [7.326, 3.949, 10.811], [1.946, 7.912, 11.6], [3.116, 3.91, 11.786], [-0.015, 6.35, 11.352], [5.173, 2.26, 11.359], [3.427, 10.153, 11.287], [6.165, 7.87, 11.83], [6.029, 12.63, 12.195], [1.363, 10.055, 12.374], [0.794, 4.114, 12.462], [6.295, 5.66, 12.353], [3.152, 1.615, 12.326], [3.985, 8.319, 12.663], [7.892, 11.438, 12.925], [3.792, 5.294, 13.509], [0.864, 0.987, 13.433], [3.655, 11.432, 13.166], [6.361, 2.987, 13.155], [6.65, 9.448, 13.443], [0.773, 6.979, 13.465], [6.947, 7.264, 14.345], [4.112, 3.019, 14.166], [7.078, 0.924, 14.372], [4.734, 8.98, 14.769], [1.716, 4.929, 14.542], [1.574, 11.294, 14.416], [0.443, 9.104, 14.606], [-0.057, 3.143, 14.477], [5.636, 11.443, 14.371], [2.816, 7.3, 14.474], [5.876, 4.856, 14.592], [2.978, 0.808, 14.607], [7.761, 11.258, 15.508], [7.932, 5.315, 15.548], [5.085, 1.139, 15.532], [2.55, 9.432, 15.576], [4.946, 6.831, 15.58], [2.096, 2.821, 15.498], [2.143, 12.099, 16.547], [2.372, 6.244, 16.537], [7.803, 1.998, 16.466], [5.211, 10.502, 16.517], [7.687, 7.992, 16.492], [4.813, 3.758, 16.44], [1.645, 1.803, 17.596], [1.452, 8.313, 17.441], [6.908, 4.143, 17.395], [4.214, 12.478, 17.47], [7.299, 10.125, 17.635], [4.479, 5.896, 17.696], [0.035, 12.408, 17.52], [0.356, 5.969, 17.738], [5.823, 1.866, 17.736], [3.214, 10.12, 17.781], [5.537, 8.318, 17.403], [2.71, 4.104, 17.458], [1.037, 10.41, 18.64], [0.684, 3.801, 18.628], [6.309, 12.167, 18.658], [3.526, 7.925, 18.659], [6.528, 6.299, 18.636], [3.671, 2.098, 18.663], [0.755, 0.766, 19.624], [0.99, 7.371, 19.621], [6.506, 3.213, 19.601], [3.806, 11.557, 19.641], [6.268, 9.038, 19.557], [3.456, 4.878, 19.616], [1.762, 11.222, 20.73], [1.316, 5.177, 20.561], [6.894, 1.051, 20.593], [4.122, 9.345, 20.508], [7.267, 7.037, 20.772], [4.48, 2.895, 20.748]]}}], "notes_on_the_results": {"notes": ["in cells 1 and 2 the two interfaces together are rich in the semiconductor's anions, as the search could choose among a face's endings and add atoms; a real contact with fewer to draw on could have another barrier", "the search could add or remove atoms at the chemical potentials given, as if from a reservoir, and the interface energy includes what that gained; had the two crystals been their only source, with pure elements left over or the alloy's proportions shifted, the same cells would give 1.45 J/m², or less if those elements reacted in turn", "along (001) this ordered alloy is a stack of pure planes, and the search tried only three of each face's four endings, so which parent compound's layer meets the contact, and a surplus of up to a plane, may come from that limit or from only a slight preference"]}, "run_times": ["structure search with the learned potential PET-MAD, 5 runs (204 to 234 atoms): 1,102 to 1,699 s each on 16 vCPUs (AMD EPYC).", "r²SCAN relaxation in our DFT code, 4 runs (204 to 234 atoms): 193 to 545 s each on 60 vCPUs (AMD EPYC, Intel Xeon).", "r²SCAN single point in our DFT code (234 atoms): 843 s on 60 vCPUs (AMD EPYC).", "r²SCAN single point in our DFT code, 3 runs (204 to 222 atoms): 165 to 262 s each on 60 vCPUs (AMD EPYC)."]}